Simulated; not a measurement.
{"formula": "Ni2Au2In", "space_group": "Imma", "property": "Mössbauer parameters", "of": {"nucleus": "197Au"}, "method": {"name": "r²SCAN", "program": "dft", "known_error": "Those of linear gold(I) were 11 to 38% too small, and those of square-planar gold(III) up to 1.9 mm/s off, most of all where the measured one is near zero."}, "notes": ["Spin–orbit coupling is left out, which can move the gradients at and beside Au and In. In our tests it moved some heavy elements' by next to nothing, and Bi's in Bi₂Se₃ by over half.", "Where the asymmetry is near 1, the signs and Vzz's axis say little.", "The line was fitted to shifts from −1.47 to +2.45 mm/s, so one outside that range may be further off."], "values": {"sites": {"Au1": {"isomer_shift_mm_per_s": null, "quadrupole_splitting_mm_per_s": 1.47, "Vzz_1e21_V_per_m2": 12.1, "asymmetry": 0.96, "Vzz_axis": "along c"}, "Au2": {"isomer_shift_mm_per_s": null, "quadrupole_splitting_mm_per_s": 2.25, "Vzz_1e21_V_per_m2": 19.1, "asymmetry": 0.84, "Vzz_axis": "along a"}}}, "structure": {"cell": {"a": 4.402, "b": 5.656, "c": 12.606}, "sites": [["Ni", "8h", 0, 0.0081, 0.181], ["Au", "4e", 0, 0.25, 0.6469], ["Au", "4e", 0, 0.25, 0.9967], ["In", "4e", 0, 0.25, 0.3642]], "relaxed_in": "r²SCAN", "starting_structure": "a calculated one from the Alexandria database"}, "ground_state": {"method": "r²SCAN", "program": "dft", "energy_above_hull_meV_per_atom": 61, "magnetic_order": "none"}, "notes_on_the_results": {"notes": ["The parameters are for atoms at rest. Velocities are for the γ ray of 77.3 keV. The splitting has the sign of eQVzz, for the ground level's tabulated quadrupole moment Q of +547 mb (Stone, IAEA, INDC(NDS)-0833, 2021). A site's number counts its element's sites in the structure's order.", "At Au1 the isomer shift comes out as +2.49 mm/s.", "At Au2 the isomer shift comes out as +1.91 mm/s.", "By Löwdin's projections in the DFT code, Au1's d orbitals hold 9.69 electrons, and dxy + dx²−y² − (dxz + dyz)/2 − dz² is −0.04, with z along the axis of Vzz; Au2's d orbitals hold 9.69 electrons, and dxy + dx²−y² − (dxz + dyz)/2 − dz² is 0.00, with z along the axis of Vzz. These counts move charge from anions to cations, so they compare only between sites with like neighbours, and to about 0.03 electron. A positive imbalance makes Vzz more positive, but uneven p orbitals, which aren't counted, often outweigh it.", "The isomer shift is against a source in Pt, from the density at the nucleus by a straight line that is fitted to the measured shifts of 12 sites. It misses those by nearly a fifth of their range, so the shift isn't given as a value."]}, "run_times": {"this_property": ["r²SCAN single point with electric field gradients (10 atoms, 2,560 k-points): 73 s on 16 vCPUs (Intel Xeon).", "r²SCAN single point with electric field gradients on a coarser k-mesh as a check (10 atoms, 1,125 k-points): 3.0 min on 4 vCPUs (Intel Xeon).", "r²SCAN single point (10 atoms, 576 k-points): 47 s on 4 vCPUs (AMD EPYC).", "Together these used 35 vCPU-minutes."]}}